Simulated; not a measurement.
{"formula": "Pd5AuP2", "space_group": "Immm", "property": "plasma frequency and Fermi velocity", "method": {"name": "r²SCAN", "program": "The DFT code and BoltzTraP2 26.3.1", "known_error": "In our tests on 28 metals, its plasma frequencies missed the measured ones by 13% in the median and were mostly too high, most of all in the magnets Fe and FeSn, at 1.7 and 2.6 times the measured."}, "notes": ["BoltzTraP2 interpolated the bands from 766 irreducible k-points. The sums over the Fermi surface are at 300 K, without spin–orbit coupling. The plasma frequency is Drude's, unscreened. All electrons are taken to have one mean free path λ, which isn't calculated. Correlations that make electrons heavier are left out."], "structure": {"cell": {"a": 3.556, "b": 6.138, "c": 11.413}, "sites": [["Pd", "2a", 0, 0, 0], ["Pd", "8l", 0, 0.251, 0.3535], ["Au", "2d", 0.5, 0, 0.5], ["P", "4i", 0, 0, 0.2021]], "relaxed_in": "r²SCAN", "starting_structure": "a calculated one from the Alexandria database"}, "values": {"plasma_frequency_eV": 4.0, "rms_fermi_velocity_1e5_m_per_s": 4.85, "resistivity_times_mean_free_path_1e-16_ohm_m2": 16.7, "lowest_plasma_frequency_eV": 3.92, "highest_plasma_frequency_eV": 4.13, "resistivity_times_mean_free_path_along_best_axis_1e-16_ohm_m2": 15.0, "resistivity_times_mean_free_path_along_worst_axis_1e-16_ohm_m2": 18.8}, "ground_state": {"method": "r²SCAN", "program": "dft", "energy_above_hull_meV_per_atom": 35, "magnetic_order": "none"}, "notes_on_the_results": {"notes": ["The plasma frequency is 4.13 eV along a, 3.96 along c and 3.92 along b, with a root mean square of 4.00. On their own k-mesh, these sums have 0.41 states per eV and atom at the Fermi level.", "The resistivity times λ is 15.0 × 10⁻¹⁶ Ω m² along a, 16.7 along c and 18.8 along b, with a harmonic mean of 16.7."]}, "run_times": {"this_property": ["r²SCAN single point with band energies (8 atoms, 432 k-points, bands at 112 k-points): 23 s on 4 vCPUs (AMD EPYC).", "r²SCAN single point with band energies, 4 runs (8 atoms, 432 k-points): from 13 s (bands at 290 k-points) to 14 s (bands at 320 k-points) on 16 vCPUs (AMD EPYC), summing to 53 s.", "BoltzTraP2, band interpolation and Boltzmann transport, 3 runs (8 atoms): from 5 s (5 bands, 112 irreducible k-points) to 9 s (6 bands, 766 irreducible k-points) on 4 vCPUs (AMD EPYC), summing to 20 s.", "Together these used 17 vCPU-minutes."]}}